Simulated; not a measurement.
{"formula": "LiTl2AgSe4", "space_group": "I-4", "property": "refractive index and optical absorption", "method": {"name": "r²SCAN+rVV10 by independent particles, moved to HSE06's gap, without excitons, local fields, phonons or spin–orbit coupling", "program": "dft", "known_error": "In our tests on 54 crystals with direct gaps over 1.2 eV, it missed the refractive index measured below the gap by 3% on average, while Abbe numbers were about a quarter too high, and absorption near the edge was often only half the measured."}, "notes": ["The onsets share the error of HSE06's gap. In our tests on 80 compounds of Cu or Ag, HSE06 missed the measured gap by 0.35 eV on average, and was usually too narrow.", "The remaining notes are on the crystal's structure and ground state.", "r²SCAN+rVV10 puts Cu's and Ag's filled d levels too high, so such a compound's gap is typically 0.6 to 1.1 eV too narrow, and can close."], "caution": "Some of these results are doubtful; see the notes after them.", "structure": {"cell": {"a": 6.063, "c": 12.073}, "sites": [["Li", "2a", 0, 0, 0], ["Tl", "2b", 0, 0, 0.5], ["Tl", "2c", 0, 0.5, 0.25], ["Ag", "2d", 0, 0.5, 0.75], ["Se", "8g", 0.2364, 0.2431, 0.8782]], "relaxed_in": "r²SCAN+rVV10", "starting_structure": "a calculated one, made by putting other elements into a structure from the Materials Project or the Crystallography Open Database and relaxing it with the learned potential PET-OMat"}, "values": {"refractive_index_at_long_wavelengths": 3.02, "electronic_permittivity": 9.13, "refractive_index_at_589_nm": 3.66, "refractive_index_at_589_nm_by_polarisation": {"across c": 3.71, "along c": 3.56}, "birefringence_at_long_wavelengths": 0.042, "birefringence_at_589_nm": 0.153, "abbe_number": null, "onset_of_direct_absorption_at_1_per_μm_eV": 0.88, "onset_above_band_gap_eV": 0.02, "onset_of_direct_absorption_at_10_per_μm_eV": 1.81, "direct_absorption_at_589_nm_per_μm": 18, "efficiency_of_an_ideal_solar_cell_0.5_μm_thick_by_direct_absorption_percent": 27.2}, "ground_state": {"method": "r²SCAN+rVV10", "program": "dft", "energy_above_hull_meV_per_atom": 18, "magnetic_order": "none"}, "notes_on_the_results": {"notes": ["Every transition is moved up by 0.50 eV, which makes the least direct gap 0.86 eV, as in HSE06. That is also its band gap.", "The transition across r²SCAN+rVV10's least direct gap, at Γ, is allowed: its Kane energy 2|p|²/m is 5.48 eV, as a mean over polarisations (5.7 across c and 5.1 along c). That is summed over the 3 transitions within about 0.03 eV of the lowest.", "The polarisations' onsets lie close together: their spread, from where one reaches 1 per μm to where all do, is 0.03 eV.", "Up to 8 eV, the mean ε₂, smoothed by 0.1 eV, has peaks of 9.5 at 2.3 eV, 5.7 at 5.1 eV and 7.4 at 6.5 eV.", "Light of 589 nm lies above the direct gap, so the index there is the real part of a complex one, which we haven't tested and which can change fast with the wavelength. The mean index doesn't rise from 656 nm to 486, where it is 3.38 and 2.71, so it has no Abbe number.", "Sunlight (AM1.5G) offers 52.2 mA/cm² above the band gap of 0.86 eV, of which a film 500 nm thick on a mirror, with no reflection at its front, absorbs 51.6. With only the radiative loss of a perfect absorber with that gap, a film's efficiency would be 27.2%. That is as uncertain as the absorption near the edge.", "The shift exceeds the gap that it corrects, so the strength of the absorption near the edge is uncertain.", "Spin–orbit coupling, which is left out, narrows the least direct gap by 0.11 eV, and may move the onsets by as much."]}, "run_times": {"this_property": ["HSE06 single point with band energies (8 atoms, 75 k-points, bands at 2 k-points): 15 s on 16 vCPUs (AMD EPYC).", "HSE06 single point (8 atoms, 75 k-points): 25 s on 16 vCPUs (Intel Xeon).", "r²SCAN+rVV10 single point with independent-particle optics (8 atoms, 128 k-points, 96 bands, k·p interpolation between the k-points): 1.8 min on 4 vCPUs (Intel Xeon).", "r²SCAN+rVV10 single point with independent-particle optics (8 atoms, 128 k-points, 1 k-point for the optics, 11 empty bands): 54 s on 4 vCPUs (Intel Xeon).", "Together these used 21 vCPU-minutes."]}}